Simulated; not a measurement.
{"formula": "Ba2FeNbO6", "space_group": "Fm-3m", "property": "electronic permittivity and Born charges", "method": {"name": "HSE06 perturbation theory, with the ions held, on the structure from r²SCAN+U (U = 2.5 eV on Fe), in its magnetic order and averaged over that order's domains", "program": "dft", "known_error": "In our tests of HSE06 on 15 magnetic insulators, beside four in which it gave no value or didn't finish, the electronic permittivity was typically 6% from the measured one, and no crystal's mean error was much over 10%, except in two compounds of Eu, whose values were 20 and 51% too high."}, "notes": ["The indices and the reflectance, at normal incidence, hold well below the gap and above the vibrations, and the polarisability is by Clausius and Mossotti's relation.", "Tensors have x along a and y in the plane of a and b, and a Born tensor is that of the atom at its site's listed position, with a row for each direction of the field.", "The structure's stability wasn't tested in HSE06.", "The remaining notes are on the crystal's structure and ground state.", "In our tests on oxides, the gap in r²SCAN with a U missed measured ones by 0.5 eV on average, and was about as often too wide as too narrow.", "r²SCAN+U can choose the wrong magnetic order, or give one to a crystal that really has none."], "values": {"electronic_permittivity": 5.06, "refractive_index": 2.25, "principal_refractive_indices": [2.249, 2.249, 2.249], "birefringence": 0.0, "reflectance_below_the_gap": 0.148, "electronic_polarisability_Å3_per_formula_unit": 18.4, "electronic_permittivity_tensor": [[5.06, 0, 0], [0, 5.06, 0], [0, 0, 5.06]], "born_charges_e": [{"site": "Ba", "mean": 2.75}, {"site": "Fe", "mean": 4.98}, {"site": "Nb", "mean": 7.52}, {"site": "O", "mean": -3.0, "tensor": [[-4.96, 0, 0], [0, -2.02, 0], [0, 0, -2.02]]}]}, "structure": {"cell": {"a": 8.12}, "sites": [["Ba", "8c", 0.25, 0.25, 0.25], ["Fe", "4a", 0, 0, 0], ["Nb", "4b", 0.5, 0.5, 0.5], ["O", "24e", 0.2535, 0, 0]], "relaxed_in": "r²SCAN+U (U = 2.5 eV on Fe)", "starting_structure": "a calculated one from the Alexandria database"}, "ground_state": {"method": "r²SCAN+U", "program": "dft", "energy_above_hull_meV_per_atom": 0, "magnetic_order": "antiferromagnetic"}, "run_times": {"this_property": ["HSE06 single point (20 atoms, 25 k-points, spin-polarised): 25 s on 16 vCPUs (AMD EPYC).", "HSE06 DFPT permittivity and Born charges with their ground state (20 atoms, 25 k-points, further k-points of its own for the field's response, spin-polarised): 3.9 min on 32 vCPUs (AMD EPYC).", "Together these used 2.2 vCPU-hours."]}}